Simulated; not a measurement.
{"formula": "V2O5", "space_group": "C2/m", "property": "Seebeck coefficient against doping and temperature", "of": {"carriers": "electrons"}, "method": {"name": "Boltzmann equation at a constant relaxation time, on HSE06's bands with spin–orbit coupling, as our own script fitted them to its levels and r²SCAN's", "program": "The DFT code and BoltzTraP2 26.3.1", "known_error": "In our only tests with gaps over 1 eV in r²SCAN, on three oxides and TiCoSb, whose gaps reach 2.2 eV, it fell short of all 14 measured coefficients, typically by a third."}, "notes": ["BoltzTraP2 interpolated the bands from 392 k-points that symmetry leaves distinct, and misses further points near the edges by about 1 meV.", "Each mass is that of one parabolic band with as many electrons and the same conductivity or Seebeck coefficient.", "The values without an axis are for grains of all orientations side by side. In so low a symmetry the axes are the conductivity's principal ones, which are found anew at each doping and temperature.", "While one sign of carrier conducts, the coefficient depends on how the relaxation time changes with energy, and not on its length. The second set of values has scattering in proportion to the density of states, which in doped crystals missed measurements by more, nearly always falling short, and sometimes had the wrong sign.", "Doping only moves the Fermi level in the static crystal's bands, which is crude at 10²¹ per cm³. Phonon drag and polarons are left out, and whether the crystal can be so doped or so heated isn't calculated.", "The remaining notes are on the crystal's structure and ground state.", "The gap in r²SCAN+rVV10 is typically 20 to 30% too narrow, by our tests."], "caution": "Some of these results are doubtful; see the notes after them.", "values": {"net_doping_per_cm3": [1e+18, 1e+19, 1e+20, 1e+21], "seebeck_coefficient_microvolt_per_K": {"300 K": [-638, -441, -248, -93], "600 K": [-731, -532, -336, -151], "900 K": [-775, -576, -379, -185]}, "seebeck_coefficient_with_scattering_by_density_of_states_microvolt_per_K": {"300 K": [-574, -376, -187, -40], "600 K": [-667, -469, -273, -95], "900 K": [-720, -522, -324, -136]}, "seebeck_coefficient_by_axis_microvolt_per_K": {"best conducting": {"300 K": [-643, -445, -253, -100], "600 K": [-739, -541, -344, -160], "900 K": [-781, -583, -385, -190]}, "second": {"300 K": [-622, -424, -230, -65], "600 K": [-701, -503, -306, -123], "900 K": [-760, -562, -365, -183]}, "third": {"300 K": [-641, -444, -251, -88], "600 K": [-719, -521, -324, -127], "900 K": [-748, -550, -351, -145]}}, "conductivity_over_relaxation_time_1e18_per_ohm_m_s": {"300 K": [0.011, 0.11, 1.1, 8.9], "600 K": [0.0086, 0.085, 0.84, 7.3], "900 K": [0.0067, 0.067, 0.66, 5.9]}, "conductivity_over_relaxation_time_by_axis_1e18_per_ohm_m_s": {"best conducting": {"300 K": [0.023, 0.23, 2.2, 19], "600 K": [0.019, 0.19, 1.8, 17], "900 K": [0.015, 0.15, 1.5, 14]}, "second": {"300 K": [0.0064, 0.063, 0.61, 4.1], "600 K": [0.0041, 0.041, 0.4, 3.0], "900 K": [0.0028, 0.028, 0.28, 2.3]}, "third": {"300 K": [0.0038, 0.038, 0.37, 3.2], "600 K": [0.0029, 0.029, 0.28, 2.4], "900 K": [0.0021, 0.021, 0.2, 1.7]}}, "fermi_level_above_the_conduction_band_bottom_eV": {"300 K": [-0.13, -0.07, 0.0, 0.1], "600 K": [-0.32, -0.2, -0.08, 0.07], "900 K": [-0.54, -0.36, -0.18, 0.02]}, "conductivity_mass_in_electron_masses": {"300 K": [2.6, 2.6, 2.6, 3.2], "600 K": [3.3, 3.3, 3.4, 3.8], "900 K": [4.2, 4.2, 4.3, 4.8]}, "seebeck_mass_in_electron_masses": {"300 K": [3.1, 3.1, 3.1, 3.3], "600 K": [3.1, 3.1, 3.1, 3.1], "900 K": [2.9, 2.9, 2.9, 2.8]}, "highest_power_factor_over_relaxation_time_1e10_W_per_m_K2_s": {"300 K": 8.6, "600 K": 17, "900 K": 20}, "doping_at_that_power_factor_per_cm3": {"300 K": 4e+20, "600 K": 8e+20, "900 K": 1e+21}, "seebeck_coefficient_at_that_power_factor_microvolt_per_K": {"300 K": -139, "600 K": -171, "900 K": -185}, "gap_of_these_bands_eV": 3.14}, "structure": {"cell": {"a": 11.509, "b": 3.539, "c": 4.241, "beta": 90.38}, "sites": [["V", "4i", 0.1483, 0, 0.1091], ["O", "2a", 0, 0, 0], ["O", "4i", 0.1467, 0, 0.4811], ["O", "4i", 0.3186, 0, 0.9988]], "relaxed_in": "r²SCAN+rVV10", "starting_structure": "a calculated one from the Alexandria database"}, "ground_state": {"method": "r²SCAN+rVV10", "program": "dft", "energy_above_hull_meV_per_atom": 15, "magnetic_order": "none"}, "notes_on_the_results": {"notes": ["The bands are r²SCAN's, corrected by a fit to HSE06's own levels at 73 k-points. Near the edges the fit misses a point that is left out of it by about 3 meV, on average.", "The bands have a gap of 3.14 eV, against a gap of 1.91 eV in r²SCAN with spin–orbit coupling.", "Within 0.3 eV of their bottom, the conduction bands have minima at the zone-boundary point k = (1, 0, 0) (one valley). Here k is in the reciprocal axes of the conventional cell. Valleys with a barrier of under 15 meV between them count as one.", "The highest power factor is sought among the dopings of 10¹⁷ to 10²¹ per cm³ that give the coefficient the carriers' own sign, and leave the Fermi level within 0.5 eV of the gap. At 900 K it is still rising at one of those limits.", "The remaining notes are on the crystal's structure and ground state.", "The crystal's relaxation moved far from the starting structure.", "The crystal's relaxation began in space group P-1 with 14 atoms in the primitive cell, and ended within 0.03 Å of the higher symmetry of space group C2/m.", "The crystal lies 15 meV per atom above another structure of this formula, one from our own calculations in space group P4/n."]}, "run_times": {"this_property": ["r²SCAN single point, 2 runs (7 atoms): 6 s (120 k-points) and 8 s (480 k-points) on 4 vCPUs (AMD EPYC).", "r²SCAN single point with band energies, 2 runs (7 atoms, 120 k-points): 7 s (bands at 18 k-points) and 8 s (bands at 165 k-points) on 4 vCPUs (AMD EPYC).", "r²SCAN+SOC single point with band energies, 5 runs (7 atoms, 120 k-points): from 6 s (bands at 25 k-points) to 13 s (bands at 137 k-points) on 16 vCPUs, summing to 47 s.", "Gaussian-process model of a hybrid's correction to the bands, 3 runs: 1 to 2 s each on 4 vCPUs (Intel Xeon), summing to 5 s.", "HSE06+SOC single point with band energies, 2 runs (7 atoms, 72 k-points, light settings): 34 s (bands at 20 k-points) and 37 s (bands at 28 k-points) on 16 vCPUs (AMD EPYC).", "BoltzTraP2, band interpolation and Boltzmann transport (7 atoms, 5 bands, 392 irreducible k-points): 7 s on 4 vCPUs (Intel Xeon).", "BoltzTraP2, band interpolation and search for valleys (7 atoms, 5 bands, 392 irreducible k-points): 3 s on 4 vCPUs (Intel Xeon).", "Together these used 34 vCPU-minutes."]}}